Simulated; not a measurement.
{"formula": "Bi2OS2", "space_group": "C2/m", "property": "phonon spectrum", "method": {"name": "harmonic phonons by finite displacements in r²SCAN+rVV10", "program": "The DFT code for the forces and phonopy 4.13 for the interpolation, with our own scripts for the force constants and sums", "known_error": "In our tests of r²SCAN on insulators without moments, the highest optical frequency at Γ, without any longitudinal shift, was typically 1.3% from the measured one (91 crystals) and the entropy at 298 K 1.2% (62), with nine in ten within about 6 and 4%, but one soft polar mode was 30% too low."}, "notes": ["The force constants are from frozen waves at 6 distinct wavevectors, on a superlattice that is at least 8 Å across.", "The LO–TO splitting is from Born charges and ε∞ found by perturbation theory with r²SCAN.", "The optical frequencies at Γ are without the shift of the longitudinal modes.", "The sums over the modes are given whether or not the crystal survives to each temperature, and leave out anharmonicity and thermal expansion.", "An instability between the calculated wavevectors could be missed, as could a weak one to a uniform strain.", "The Debye temperature is that of a Debye spectrum with the same mean frequency, and can lie far from the usual one, which rests on the sound waves.", "The dispersion's lines are in the reciprocal axes of the conventional cell, and run from Γ up to the wave that doubles the primitive cell. A point with * is interpolated, which is least sure for the lowest branches, and can make a real mode imaginary. At ζ = 0 the longitudinal modes have their shift for that direction. On a superlattice under 10 Å across, a low mode with * can be off by half or more, as one was in our test of HfVGe. Here the interpolation may well make the lowest modes too soft.", "Wavevectors q are in the reciprocal axes of the conventional cell.", "The vibrations are calculated without spin–orbit coupling, which can shift them with such heavy atoms.", "The remaining notes are on the crystal's structure and ground state.", "Without spin–orbit coupling, the gap in r²SCAN+rVV10 of a compound of Pb, Bi or Po can be far wider than the real one, as it is in PbTe and Bi₂Te₃.", "With spin–orbit coupling a gap in r²SCAN+rVV10 is usually too narrow, so it needn't be nearer the real one than the gap without."], "caution": "Some of these results are doubtful; see the notes after them.", "structure": {"cell": {"a": 10.986, "b": 4.108, "c": 10.546, "beta": 102.08}, "sites": [["Bi", "4i", 0.1119, 0, 0.3828], ["Bi", "4i", 0.198, 0, 0.863], ["O", "4i", 0.2421, 0, 0.0705], ["S", "4i", 0.3476, 0, 0.4097], ["S", "4i", 0.4173, 0, 0.7959]], "relaxed_in": "r²SCAN+rVV10", "starting_structure": "a calculated one from the Alexandria database"}, "values": {"has_imaginary_modes": false, "highest_frequency_cm-1": 607, "optical_frequencies_at_gamma_cm-1": [34, 39, 43, 49, 66, 74, 84, 87, 105, 154, 165, 171, 175, 201, 209, 214, 216, 222, 250, 266, 276, 281, 289, 347, 523, 529, 578], "highest_longitudinal_frequency_at_gamma_cm-1": 580, "frequencies_at_zone_boundary_cm-1": {"q = (1, 0, 0)": [16, 30, 32, 35, 38, 42, 53, 76, 82, 84, 93, 113, 158, 160, 167, 168, 203, 204, 210, 214, 244, 256, 281, 282, 303, 326, 347, 507, 529, 578], "q = (0, 0, 1/2)": [18, 28, 28, 32, 37, 40, 42, 68, 75, 85, 86, 107, 155, 164, 173, 206, 206, 209, 213, 218, 221, 264, 273, 277, 282, 289, 347, 529, 578, 579], "q = (1, 0, 1/2)": [25, 30, 33, 36, 37, 38, 57, 72, 79, 84, 94, 116, 158, 160, 168, 179, 203, 204, 211, 212, 242, 266, 274, 284, 302, 327, 347, 512, 529, 578], "q = (1/2, 1/2, 1/2)": [41, 51, 52, 54, 64, 65, 73, 78, 84, 89, 131, 132, 152, 162, 173, 174, 195, 199, 204, 206, 241, 243, 263, 264, 293, 300, 412, 412, 595, 595], "q = (1/2, 1/2, 0)": [42, 52, 56, 56, 65, 65, 72, 73, 85, 89, 132, 135, 155, 158, 172, 173, 196, 197, 204, 210, 237, 242, 264, 266, 293, 300, 412, 412, 595, 595]}, "dispersion_cm-1": {"(ζ, 0, 0)": {"ζ = 0": [0, 0, 0, 34, 39, 43, 50, 66, 74, 84, 87, 105, 154, 165, 171, 175, 206, 209, 214, 216, 222, 252, 269, 276, 289, 319, 347, 526, 529, 578], "ζ = 1/2*": [13, 18, 33, 36, 38, 41, 47, 69, 79, 84, 91, 109, 156, 163, 168, 172, 202, 210, 210, 214, 234, 256, 274, 281, 295, 323, 347, 516, 529, 578], "ζ = 1": [16, 30, 32, 35, 38, 42, 53, 76, 82, 84, 93, 113, 158, 160, 167, 168, 203, 204, 210, 214, 244, 256, 281, 282, 303, 326, 347, 507, 529, 578]}, "(0, ζ, 0)": {"ζ = 0": [0, 0, 0, 34, 43, 44, 49, 66, 74, 84, 87, 154, 165, 171, 175, 177, 201, 214, 216, 222, 239, 250, 266, 276, 281, 289, 433, 523, 529, 578], "ζ = 1/2*": [44, 45, 51, 57, 67, 67, 72, 78, 85, 88, 131, 135, 155, 159, 173, 174, 196, 196, 203, 211, 239, 240, 262, 266, 292, 301, 409, 415, 593, 598], "ζ = 1": [16, 30, 32, 35, 38, 42, 53, 76, 82, 84, 93, 113, 158, 160, 167, 168, 203, 204, 210, 214, 244, 256, 281, 282, 303, 326, 347, 507, 529, 578]}, "(0, 0, ζ)": {"ζ = 0": [0, 0, 0, 34, 39, 43, 50, 70, 74, 84, 87, 105, 154, 165, 171, 201, 209, 214, 216, 216, 222, 263, 274, 276, 282, 289, 347, 529, 578, 580], "ζ = 1/4*": [10, 18, 22, 34, 36, 38, 51, 69, 75, 85, 86, 106, 154, 164, 172, 202, 209, 211, 213, 219, 220, 263, 273, 277, 282, 289, 347, 529, 578, 580], "ζ = 1/2": [18, 28, 28, 32, 37, 40, 42, 68, 75, 85, 86, 107, 155, 164, 173, 206, 206, 209, 213, 218, 221, 264, 273, 277, 282, 289, 347, 529, 578, 579]}}, "density_of_states": {"bin_width_cm-1": 40, "percent_of_modes": [7, 21, 7, 9, 14, 11, 10, 7, 1, 1, 4, 1, 1, 2, 3, 2]}, "mean_frequency_cm-1": 198, "mean_frequency_by_element_cm-1": {"Bi": 89, "O": 396, "S": 209}, "debye_temperature_of_the_mean_frequency_K": 380, "widest_gap_cm-1": 20, "branch_groups": [{"branches": 26, "range_cm-1": [0, 327], "kinetic_energy_percent": {"S": 46, "Bi": 46}}, {"branches": 4, "range_cm-1": [347, 607], "kinetic_energy_percent": {"O": 96}}], "zero_point_energy_meV_per_atom": 36.9, "vibrational_free_energy_meV_per_atom": {"50 K": 36, "100 K": 30, "200 K": 9, "298 K": -23, "600 K": -160, "1000 K": -402}, "vibrational_entropy_J_per_K_mol_atoms": {"50 K": 6.2, "100 K": 14.1, "200 K": 26.4, "298 K": 35.0, "600 K": 51.5, "1000 K": 64.0}, "isochoric_heat_capacity_J_per_K_mol_atoms": {"50 K": 8.3, "100 K": 14.7, "200 K": 20.4, "298 K": 22.5, "600 K": 24.3, "1000 K": 24.7}, "isochoric_specific_heat_at_298_K_J_per_g_K": 0.226, "mean_on_site_force_constant_N_per_m": {"Bi": 156, "O": 173, "S": 91}, "rms_displacement_along_one_axis_at_298_K_Å": null, "rms_displacement_along_one_axis_at_0_K_Å": null, "rms_displacement_by_axis_at_298_K_Å": null}, "ground_state": {"method": "r²SCAN+rVV10", "program": "dft", "energy_above_hull_meV_per_atom": 56, "magnetic_order": "none"}, "notes_on_the_results": {"notes": ["No mode is imaginary at the wavevectors that were calculated. Between them the interpolation dips to 9i cm⁻¹ in a few modes, which is probably its own error. Calculated directly at q = (1/8, 1/8, 1/8), where it gave 4i, the lowest mode is 17 cm⁻¹.", "The zone's boundary is listed only where a wave doubles the cell. The softest mode there has 92% of its kinetic energy on Bi, and moves the atoms mostly along b. Bi moves furthest.", "The displacements are unsettled and may be far off, and the sums at 50 to 200 K are less sure than the rest, since they rest on the longest waves, which the interpolation makes too soft.", "The remaining notes are on the crystal's structure and ground state.", "The crystal lies 56 meV per atom above another structure of this formula, one from the Materials Project in space group P4/nmm."]}, "run_times": {"this_property": ["r²SCAN+rVV10 single point, 2 runs (10 atoms): 12 s (128 k-points) and 18 s (144 k-points) on 4 vCPUs (AMD EPYC).", "r²SCAN+rVV10 single point, 97 runs: from 10 s (10 atoms, 128 k-points) to 3.5 min (80 atoms, 18 k-points) on 16 vCPUs, summing to 59 min.", "r²SCAN DFPT permittivity and Born charges with their ground state (10 atoms, 80 k-points, further k-points of its own for the field's response): 30 s on 16 vCPUs (AMD EPYC).", "phonopy, phonon spectrum and thermal properties from given force constants (10 atoms): 3 s on 4 vCPUs (Intel Xeon).", "phonopy, phonon density of states from given force constants (10 atoms): 2 s on 4 vCPUs (Intel Xeon).", "phonopy, phonon dispersion from given force constants (10 atoms): 2 s on 4 vCPUs (Intel Xeon).", "Together these used 16 vCPU-hours."]}}